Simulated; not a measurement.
{"formula": "Sn3GeTe4", "space_group": "R3m", "property": "surface energy and band edges", "of": {"face": "(1 1 -2 3)", "terminations": ["2 Sn, with 2 Te at 0.14 Å beneath it as cut", "Te, with Te at 0.09 Å and Sn at 0.20 Å beneath it as cut"]}, "method": {"name": "r²SCAN+rVV10 on a slab", "program": "dft"}, "notes": ["The cut breaks 10.2 Sn–Te (3.05 to 3.26 Å) and 1.1 Ge–Te (2.84 Å) bonds per nm², for the two new faces together.", "The slab's two sides differ, so its energy and stress are their means, and any pair of numbers is in the order of the terminations.", "The slab is bare and stoichiometric. A learned potential (PET-OMat) chose its cut.", "The values leave out spin–orbit coupling.", "The remaining notes are on the crystal's structure and ground state.", "The ground state's two gaps alone don't show whether spin–orbit coupling has inverted the bands.", "With spin–orbit coupling a gap in r²SCAN+rVV10 is usually too narrow, unless the bands are inverted, so it needn't be nearer the real one than the gap without."], "caution": "Some of these results are doubtful; see the notes after them.", "structure": {"cell": {"a": 8.819, "c": 11.111}, "sites": [["Sn", "9b", 0.1669, 0.8331, 0], ["Ge", "3a", 0, 0, 0.6442], ["Te", "3a", 0, 0, 0.1822], ["Te", "9b", 0.1613, 0.8387, 0.518]], "relaxed_in": "r²SCAN+rVV10", "starting_structure": "an ordered model of a disordered alloy, made by putting other elements into a structure from the Materials Project or the Crystallography Open Database and relaxing it with the learned potential PET-OMat", "slab": {"atoms": 48, "thickness_A": 17.0, "surface_cell": {"a": 6.3, "b": 13.97, "gamma": 90.5}}}, "values": {"mean_surface_energy_J_per_m2": null, "ionisation_energy_eV": null, "electron_affinity_eV": null}, "ground_state": {"method": "r²SCAN+rVV10", "program": "dft", "energy_above_hull_meV_per_atom": 19, "magnetic_order": "none"}, "notes_on_the_results": {"notes": ["As cut, the slab seems to have an electric field inside, from a polar cut or from charge that passes between its sides, and it wasn't relaxed. Another termination of this face needn't have one. Such a field tilts a slab's levels, and makes its energy depend on its thickness. So its figures are unreliable, and none is given as a value.", "The remaining notes are on the crystal's structure and ground state.", "In r²SCAN+rVV10, a gap as narrow as this crystal's is often half the real one, or less."], "on_the_method": {"known_error": "None applies, since it gives no value."}}, "run_times": {"this_property": ["The learned potential PET-OMat, first guess at the structure, which DFT may not use (8 atoms): 11 s on 4 vCPUs (Intel Xeon).", "The learned potential PET-OMat, screening and relaxations of candidate slabs, 5 runs (at most 128 atoms): from 35 s (1 face) to 2.5 min (12 faces) on 16 vCPUs, summing to 5.9 min.", "r²SCAN+rVV10 single point, 20 runs: from 24 s (8 atoms, 891 k-points) to 3.1 min (48 atoms, 36 k-points, cell with vacuum) on 16 vCPUs (AMD EPYC), summing to 23 min.", "r²SCAN+rVV10 single point, 7 runs: from 19 s (8 atoms, 130 k-points) to 41 s (24 atoms, 6 k-points, cell with vacuum) on 4 vCPUs, summing to 3.6 min.", "r²SCAN+rVV10 relaxation in a fixed cell, 4 runs (12 k-points, cell with vacuum): from 47 s (24 atoms, 5 steps) to 97 s (40 atoms, 8 steps) on 16 vCPUs (AMD EPYC), summing to 4.5 min.", "r²SCAN+rVV10 single point with band energies, 2 runs (40 atoms, 20 k-points, bands at 20 k-points, cell with vacuum): 1.9 to 2.0 min each on 16 vCPUs (AMD EPYC).", "r²SCAN+rVV10 single point with band energies, 2 runs (8 atoms, bands at 1 k-point): 7 s (54 k-points) and 7 s (108 k-points) on 4 vCPUs (AMD EPYC).", "HSE06 single point with band energies, 3 runs (8 atoms, 54 k-points): from 27 s (bands at 3 k-points) to 33 s (bands at 2 k-points) on 16 vCPUs (AMD EPYC), summing to 87 s.", "HSE06 single point, 2 runs (24 atoms, 6 k-points, cell with vacuum): 8.9 to 9.1 min each on 16 vCPUs (AMD EPYC).", "Together these used 15 vCPU-hours.", "These runs were for 10 cuts of its faces together."]}}